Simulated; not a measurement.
{"material": "amorphous Ta₆₇Nb₂₄La₉ oxide", "family": "optical oxide films and glasses", "design": {"base": "Ta", "second": "Nb", "second_percent": 24, "third": "La", "third_percent": 9, "fourth": null, "fourth_percent": 0}, "nominal_atomic_percent": {"La": 2.64, "Nb": 7.04, "O": 70.67, "Ta": 19.65}, "method": "One cell of this glass, which learned potentials quenched from the melt and DFT then relaxed. One cell's values scatter about the glass's. Springs kept the hot anions from pairing. So fast a quench leaves more disorder than a real glass has, and the composition may really crystallise or unmix. VASP then calculated the cells in r²SCAN+rVV10 at one k-point, without spin. A cell counts as relaxed if no force is over 0.15 eV/Å. A learned potential proposes how the ions follow a strain or a field, and directions in which it slides are pinned. That can leave one cell's modulus a fifth too high. The moduli are Voigt's averages, an upper bound. Neighbours are counted within 1.32 times the cation's usual distance to its three nearest anions, and their means are over the cations. The mean bond length averages each kind of bond's median. The formation energy is from the elements' crystals and molecules, whose runs had their own cutoff and k-meshes, with no correction. The electrons' responses are plain r²SCAN's. The spectrum is of independent electrons on a finer mesh, with the empty bands raised by HSE06's shift. Tauc's line is fitted where α is 30,000 to 200,000 per cm, and no gap is given where it ends well below the cells' lowest transitions. The index is at 633 nm, from ε∞ in a finite field, with that spectrum's dispersion.", "check_against_measurements": {"summary": "Against measurements on dense films and bulk glasses of oxides and oxynitrides, this method's mean error, and its root-mean-square error in a change, were: density 1% low and 5% (45 cases); Young's modulus 18% low and 21% (29 cases); index 1% high and 3% (34 cases); dielectric constant κ 3% low and 37% (76 cases); Tauc gap 13% low and 23% (31 cases, and 1 with no value). Over amorphous materials of all sorts, they were 1% high and 2% for 50 bond lengths, and 1% high and 13% for 53 coordination numbers. No formation energy or thermal conductivity was compared.", "properties": {"density": {"bar": "met", "least_change_taken_as_resolved": "12%"}, "Young's modulus": {"bar": "missed, with an error in a change of 21% (23% among films), against a bar of 11% and 64% for predicting no change", "least_change_taken_as_resolved": "26%"}, "refractive index": {"bar": "missed, with an error in a change of 4.1% among films, against a bar of 3.5% and 19% for predicting no change", "least_change_taken_as_resolved": "7%"}, "dielectric constant κ": {"bar": "missed, with an error in a change of 37% (45% among films), against a bar of 15% and 90% for predicting no change", "least_change_taken_as_resolved": "57%"}, "Tauc gap": {"bar": "missed, with an error in a change of 23%, against a bar of 9% and 39% for predicting no change", "least_change_taken_as_resolved": "26%"}, "mean bond length": {"bar": "missed, with an error in a change of 2.7% among films, against a bar of 2% and 22% for predicting no change", "least_change_taken_as_resolved": "4%"}, "mean coordination number": {"bar": "missed, with an error in a change of 13% (15% among films), against a bar of 10% and 69% for predicting no change", "least_change_taken_as_resolved": "17%"}}}, "atoms_in_the_cell": {"La": 2, "Nb": 7, "O": 68, "Ta": 19}, "density_g_per_cm3": 6.929, "youngs_modulus_gpa": 94.114, "mean_coordination": 6.107, "mean_bond_length_angstrom": 2.033, "formation_energy_ev_per_atom": -3.06, "static_dielectric_constant": 26.558, "refractive_index": 2.18, "tauc_gap_ev": 4.513, "bulk_modulus_gpa": 71.079, "shear_modulus_gpa": 36.783, "electronic_dielectric_constant": 4.538, "hse06_gap_between_levels_at_gamma_ev": 4.498, "failures": [], "structure_from_the_learned_potential": {"cubic_cell_side_angstrom": 10.984, "positions_angstrom": {"La": [[9.193, 2.786, 6.555], [10.466, 6.07, 9.819]], "Nb": [[6.558, 4.734, 8.259], [10.09, 9.129, 0.87], [1.532, 10.942, 1.903], [6.79, 2.979, 3.108], [0.255, 10.12, 5.959], [1.981, 2.979, 10.828], [7.225, 0.217, 0.939]], "O": [[2.712, 6.586, 4.823], [10.424, 3.641, 8.58], [4.104, 0.11, 8.502], [10.703, 0.029, 1.837], [7.026, 9.954, 4.378], [3.971, 6.588, 0.26], [3.946, 4.967, 2.475], [2.849, 9.478, 2.388], [6.112, 3.53, 1.51], [1.93, 10.379, 6.922], [9.358, 8.032, 5.246], [1.253, 4.328, 1.765], [10.034, 6.914, 7.751], [1.237, 8.899, 4.832], [9.569, 1.086, 8.805], [2.262, 1.201, 0.748], [6.906, 4.671, 3.952], [6.122, 6.18, 1.849], [3.479, 9.309, 10.658], [4.775, 7.708, 3.74], [10.98, 2.942, 3.587], [6.767, 1.006, 2.47], [9.766, 10.484, 4.585], [9.17, 5.561, 5.214], [9.288, 4.258, 0.1], [5.398, 10.968, 0.493], [2.261, 7.091, 2.407], [1.422, 7.152, 10.441], [5.211, 1.265, 6.145], [7.033, 10.518, 9.634], [4.62, 5.075, 5.307], [0.588, 3.462, 6.32], [7.82, 7.398, 3.397], [0.146, 1.074, 5.904], [9.625, 7.468, 0.434], [5.571, 9.87, 6.71], [7.819, 8.808, 7.51], [5.465, 8.443, 9.151], [5.965, 4.857, 10.067], [1.743, 0.802, 3.605], [10.975, 2.525, 0.344], [10.201, 8.31, 2.832], [7.519, 1.86, 4.903], [3.213, 3.985, 7.132], [7.748, 3.168, 8.955], [0.592, 5.82, 4.084], [2.074, 2.38, 9.043], [6.651, 7.097, 5.737], [8.202, 4.826, 7.204], [10.247, 9.711, 7.428], [8.007, 0.518, 7.062], [3.688, 9.988, 4.898], [7.212, 6.646, 8.227], [9.666, 5.411, 2.325], [4.971, 6.013, 7.757], [5.08, 2.687, 3.998], [3.921, 7.898, 6.707], [8.283, 9.768, 1.792], [2.929, 1.674, 5.938], [3.639, 3.671, 0.209], [2.554, 3.694, 4.442], [1.731, 5.831, 7.56], [5.785, 3.528, 7.039], [1.356, 4.576, 9.888], [9.535, 9.801, 10.172], [1.01, 9.252, 0.773], [8.675, 2.874, 2.531], [8.283, 1.514, 0.195]], "Ta": [[8.641, 10.262, 8.535], [2.598, 7.86, 0.592], [9.945, 6.521, 3.797], [4.952, 10.108, 9.818], [8.583, 6.763, 6.7], [3.389, 6.032, 6.561], [10.178, 3.647, 1.799], [9.27, 2.644, 9.887], [2.262, 5.195, 3.149], [8.688, 9.241, 3.777], [2.992, 8.439, 4.014], [4.397, 3.161, 5.678], [1.432, 3.935, 7.989], [6.791, 0.318, 5.695], [5.032, 5.05, 0.735], [3.692, 10.912, 6.557], [5.813, 7.928, 7.338], [6.228, 6.469, 3.727], [1.23, 2.246, 4.776]]}}, "structure_relaxed_by_dft": {"cubic_cell_side_angstrom": 10.934, "positions_angstrom": {"La": [[9.127, 2.776, 6.439], [10.451, 6.049, 9.765]], "Nb": [[6.51, 4.707, 8.221], [10.018, 9.116, 0.983], [1.571, 10.928, 1.827], [6.738, 2.785, 3.029], [0.074, 9.918, 5.856], [2.037, 3.047, 10.825], [7.311, 0.106, 0.716]], "O": [[2.71, 6.594, 4.819], [10.388, 3.684, 8.484], [3.979, 0.177, 8.463], [10.687, 0.09, 1.889], [6.755, 9.831, 4.342], [4.038, 6.632, 0.336], [4.164, 5.166, 2.703], [2.862, 9.429, 2.296], [6.07, 3.487, 1.48], [1.818, 10.256, 6.799], [9.432, 7.978, 5.274], [1.381, 4.297, 1.728], [9.979, 6.845, 7.708], [1.166, 8.878, 4.696], [9.614, 1.093, 8.77], [2.297, 1.218, 0.65], [6.916, 4.51, 3.935], [6.283, 6.152, 1.878], [3.403, 9.325, 10.551], [4.755, 7.675, 3.714], [0.035, 2.945, 3.526], [6.85, 0.952, 2.292], [9.372, 10.356, 4.73], [9.221, 5.477, 5.199], [9.273, 4.275, 0.058], [5.429, 10.755, 0.535], [2.235, 7.058, 2.381], [1.456, 7.128, 10.379], [5.151, 1.207, 6.053], [6.887, 10.67, 9.487], [4.69, 5.1, 5.269], [0.595, 3.314, 6.276], [7.758, 7.228, 3.554], [0.115, 0.911, 5.663], [9.579, 7.538, 0.307], [5.509, 9.822, 6.762], [7.754, 8.802, 7.502], [5.466, 8.401, 9.197], [6.023, 4.89, 10.055], [1.888, 0.846, 3.497], [0.028, 2.55, 0.326], [10.078, 8.283, 2.828], [7.453, 1.772, 4.849], [3.18, 4.002, 7.002], [7.733, 3.172, 8.865], [0.651, 5.742, 4.047], [2.16, 2.442, 9.002], [6.585, 7.028, 5.746], [8.067, 4.777, 7.058], [10.197, 9.654, 7.536], [7.943, 0.56, 7.088], [3.649, 9.926, 4.879], [7.22, 6.601, 8.232], [9.714, 5.445, 2.245], [4.948, 5.968, 7.767], [5.025, 2.644, 3.938], [3.89, 7.887, 6.778], [8.19, 9.674, 1.886], [2.879, 1.661, 5.937], [3.659, 3.774, 0.339], [2.588, 3.663, 4.392], [1.702, 5.812, 7.525], [5.71, 3.451, 7.033], [1.383, 4.584, 9.839], [9.087, 10.019, 10.432], [0.965, 9.244, 0.731], [8.651, 2.904, 2.492], [8.232, 1.602, 0.15]], "Ta": [[8.642, 10.304, 8.519], [2.618, 7.869, 0.579], [9.943, 6.481, 3.792], [4.919, 10.106, 9.738], [8.54, 6.705, 6.644], [3.367, 6.039, 6.553], [10.171, 3.644, 1.8], [9.244, 2.682, 9.837], [2.326, 5.188, 3.138], [8.383, 9.065, 3.773], [3.004, 8.414, 3.944], [4.383, 3.111, 5.647], [1.42, 3.9, 7.946], [6.734, 0.242, 5.698], [5.14, 5.105, 0.785], [3.573, 10.834, 6.564], [5.811, 7.901, 7.375], [6.022, 6.198, 3.81], [1.256, 2.185, 4.718]]}}, "run_times": ["melt and quench on the learned potential PET-MAD-S 1.6 (with VASP's single points, to correct its pressure), 6 runs (96 to 102 atoms): 7,634 to 10,477 s each on 4 vCPUs (AMD EPYC).", "r²SCAN+rVV10 relaxation in VASP, 6 runs (96 to 102 atoms): 1,153 to 2,559 s each on 16 vCPUs (AMD EPYC, Intel Xeon).", "r²SCAN response to a field in VASP, 4 runs (96 to 102 atoms): 2,369 to 3,581 s each on 16 vCPUs (AMD EPYC, Intel Xeon).", "r²SCAN+rVV10 force constants in VASP, 4 runs (96 to 102 atoms): 687 to 1,229 s each on 16 vCPUs (AMD EPYC, Intel Xeon).", "r²SCAN+rVV10 elastic constants in VASP, 6 runs (96 to 102 atoms): 1,086 to 2,505 s each on 16 vCPUs (AMD EPYC, Intel Xeon).", "HSE06 levels in VASP, 4 runs (96 to 102 atoms): 272 to 457 s each on 16 vCPUs (AMD EPYC, Intel Xeon).", "r²SCAN optical spectrum in VASP, 4 runs (96 to 102 atoms): 619 to 1,453 s each on 16 vCPUs (AMD EPYC, Intel Xeon).", "r²SCAN response to a field in VASP (again, by damped steps, as the Born charges had missed their sum rule) (96 atoms): 3,916 s on 16 vCPUs (Intel Xeon)."]}